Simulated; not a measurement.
{"formula": "AgCr(SeO3)2", "space_group": "Pna2_1", "property": "relaxed structure and formation energy", "method": {"name": "r²SCAN+U (U = 1 eV on Cr)", "program": "dft", "known_error": "On oxides and halides with a U in our tests, it missed measured formation enthalpies by 0.03 eV per atom and volumes by 1% on average. Its competing phases and elements may have used any of our builds. Put on one zero, their energies agreed within 0.13 meV per atom in nine of ten, but about one magnetic run in fifty ended in another state."}, "notes": ["A learned potential took the relaxation's first steps, and DFT finished it. No distortion of lower symmetry was looked for, except any that an order of spins or orbitals brings, so the crystal may be unstable against one.", "The hull is built from a list of measured and predicted phases of these elements, in the same method. Most of those were relaxed by a learned potential and then loosely by DFT, which in a few left the potential's cell as it was.", "The energies of the metals with a U, and of O₂, F₂ and Cl₂, each have a shift that is fitted to measured formation enthalpies.", "A label such as Se1 counts that element's sites, in the structure's order.", "The formation energy is relative to fcc Ag, Cr's fitted energy, trigonal Se and O₂'s fitted energy.", "Our list of phases has no other structure of this formula, so none was compared.", "In our tests on oxides, the gap in r²SCAN with a U missed measured ones by 0.5 eV on average, and was about as often too wide as too narrow.", "r²SCAN+U can choose the wrong magnetic order, or give one to a crystal that really has none."], "caution": "Some of these results are doubtful; see the notes after them.", "values": {"formation_energy_eV_per_atom": -1.219, "energy_above_hull_meV_per_atom": 0, "band_gap_eV": 2.66, "gap_is_direct": true, "least_direct_gap_eV": 2.66, "density_g_per_cm3": 4.99, "volume_Å3_per_atom": 13.76, "magnetic_order": "antiferromagnetic", "kind_of_order_is_decided_in_this_method": false, "net_moment_μB_per_formula_unit": 0.0, "dimensions_of_bonding": 3, "is_polar": true, "nearest_neighbours_Å": {"Se–O": 1.69, "Cr–O": 1.97, "Ag–O": 2.41}, "neighbours": {"Ag": "6 O at 2.41 to 2.84 Å and 2 Se at 2.81 and 2.94 Å [2 more Se at 3.23 to 3.32 Å]", "Cr": "6 O at 1.97 to 2.01 Å [CrO₆ octahedron, angles 86 to 94°]", "Se1 and Se2": "3 O at 1.69 to 1.73 Å and 1 Ag at 2.81 to 2.94 Å", "O1, O2, O3, O4 and O5": "1 Se at 1.71 to 1.73 Å, 1 Cr at 1.99 to 2.01 Å (Se–O–Cr 120 to 126°) and 1 Ag at 2.41 to 2.65 Å", "O6": "1 Se at 1.69 Å, 1 Cr at 1.97 Å (Se–O–Cr 119°) and 1 Ag at 2.84 Å"}, "shortest_distances_of_other_pairs_Å": {"Ag–Cr": 3.44}, "lowest_mixture_of_other_formulas": [{"formula": "Cr2(SeO3)3", "space_group": "P6_3/m", "share_of_atoms": 0.7, "formation_energy_eV_per_atom": -1.418, "structure_is_by_analogy": true}, {"formula": "Ag2SeO3", "space_group": "P2_1/c", "share_of_atoms": 0.3, "formation_energy_eV_per_atom": -0.635, "structure_is_from": "the Materials Project"}], "energy_above_that_mixture_meV_per_atom": -36}, "structure": {"cell": {"a": 13.837, "b": 5.229, "c": 7.608}, "sites": [["Ag", "4a", 0.1204, 0.1225, 0], ["Cr", "4a", 0.126, 0.792, 0.4876], ["Se", "4a", 0.0296, 0.305, 0.6732], ["Se", "4a", 0.2197, 0.2737, 0.3044], ["O", "4a", 0.0122, 0.5817, 0.5578], ["O", "4a", 0.0379, 0.0922, 0.5017], ["O", "4a", 0.0866, 0.7577, 0.2348], ["O", "4a", 0.1647, 0.8361, 0.7392], ["O", "4a", 0.2132, 0.4893, 0.4759], ["O", "4a", 0.2386, -0.0021, 0.4162]], "relaxed_in": "r²SCAN+U (U = 1 eV on Cr)", "before_relaxation": {"source": "a guess, made by putting other elements into another crystal's structure, and relaxing or resizing it with learned potentials", "space_group": "Pna2_1", "cell": {"a": 13.903, "b": 5.265, "c": 7.675}, "sites": [["Ag", "4a", 0.1197, 0.1066, 0], ["Cr", "4a", 0.1255, 0.7924, 0.488], ["Se", "4a", 0.0309, 0.3044, 0.678], ["Se", "4a", 0.2187, 0.2761, 0.3006], ["O", "4a", 0.0136, 0.5788, 0.5618], ["O", "4a", 0.037, 0.0886, 0.5081], ["O", "4a", 0.0852, 0.7586, 0.2398], ["O", "4a", 0.1652, 0.8332, 0.7356], ["O", "4a", 0.2146, 0.4942, 0.4704], ["O", "4a", 0.2354, 0.0016, 0.4136]]}}, "notes_on_the_results": {"notes": ["The lowest orders that were compared lie within 1 meV per magnetic atom of each other, so in this method the crystal would order only below about 10 K, if at all, unless other pairs of spins couple more strongly.", "Through its 6 O, Ag shares edges with 2 Cr and 2 Se, and corners with 2 Cr and 2 Se. Through its 6 O, Cr shares edges with 2 Ag, and corners with 2 Ag and 6 Se. Through its 3 O, each Se shares an edge with 1 Ag, and corners with 1 Ag and 3 Cr.", "The relaxed crystal is itself among the listed phases, one built by analogy with a form of AgFeSe₂O₆.", "The magnetic order is undecided, since the lowest states are too close to rank with confidence.", "The gap depends on the order: in r²SCAN+U and on the same k-points, another state, with a net moment of 3.0 μB per formula unit, has a gap that is 0.31 eV narrower.", "Occupations of the d shells' natural orbitals, out of 1 for each spin, with U = 1 eV on Cr: Cr, majority 0.98 × 2, 0.97, 0.30, 0.29 and minority 0.23, 0.22, 0.09, 0.08, 0.07.", "The band gap is direct, at Γ. The valence bands are as high at the zone-boundary point k = (0.5, 0, 0), to within 0.01 eV. Here k is in the reciprocal axes of the conventional cell."]}, "run_times": {"relaxation_and_ground_state": ["The learned potential PET-OMat, first guess at the structure, which DFT may not use (40 atoms): 20 s on 4 vCPUs (AMD EPYC).", "r²SCAN+U single point, 19 runs (spin-polarised): from 15 s (40 atoms, 12 k-points, light settings) to 4.8 min (80 atoms, 40 k-points) on 16 vCPUs, summing to 17 min.", "r²SCAN+U single point, 2 runs (40 atoms, 12 k-points, light settings): 53 s and 67 s (spin-polarised) on 4 vCPUs (Intel Xeon).", "r²SCAN+U relaxation (40 atoms, 24 k-points, spin-polarised, 7 steps): 2.0 min on 16 vCPUs (Intel Xeon).", "r²SCAN+U single point with band energies, 2 runs (40 atoms, 80 k-points, spin-polarised): 67 s (bands at 10 k-points) and 4.1 min (bands at 55 k-points) on 16 vCPUs.", "Together these used 6.7 vCPU-hours."]}}